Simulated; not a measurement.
{"formula": "SrHg3", "space_group": "P6_3/mmc", "property": "surface energy and work function", "of": {"face": "(1 0 -1 1)", "termination": "2 Hg, with Sr at 1.26 Å beneath it as cut"}, "method": {"name": "r²SCAN on a slab", "program": "dft", "known_error": "In our r²SCAN tests, work functions were 0.2 eV too low on average and up to 0.7 (37 faces of 16 crystals), and five elements' mean surface energies within 21% of measurement; compounds' are untested."}, "notes": ["The surface stress is rough: in our test on one face of a metal, it went from 0.8 to 1.9 N/m with the mesh and the thickness.", "The cut breaks 17.9 Sr–Hg (3.36 to 3.51 Å) and 10.8 Hg–Hg (3.18 Å) bonds per nm², for the two new faces together.", "The slab is bare and stoichiometric. A learned potential (PET-OMat) chose its cut and starting positions, from which r²SCAN relaxed it. A reconstruction may have been missed, and no other thickness was tried.", "The values leave out spin–orbit coupling."], "structure": {"cell": {"a": 7.013, "c": 5.124}, "sites": [["Sr", "2c", "1/3", "2/3", 0.25], ["Hg", "6h", 0.8453, 0.6906, 0.25]], "relaxed_in": "r²SCAN", "starting_structure": "a calculated one from the Materials Project", "slab": {"atoms": 24, "thickness_A": 11.7, "surface_cell": {"a": 7.01, "b": 8.68, "gamma": 66.2}}}, "values": {"surface_energy_J_per_m2": 0.51, "work_function_eV": 3.53, "tensile_surface_stress_averaged_over_directions_N_per_m": 0.5, "outer_atoms_move_out_from_slab_middle_A": {"Hg": -0.05}}, "ground_state": {"method": "r²SCAN", "program": "dft", "energy_above_hull_meV_per_atom": 0, "magnetic_order": "none"}, "notes_on_the_results": {"notes": ["Another cut of this face gives 0.59 J/m²."]}, "run_times": {"this_property": ["The learned potential PET-OMat, first guess at the structure, which DFT may not use (8 atoms): 8 s on 4 vCPUs (AMD EPYC).", "The learned potential PET-OMat, screening and relaxations of candidate slabs, 3 runs (at most 112 atoms): from 19 s (1 face) to 2.3 min (12 faces) on 16 vCPUs (Intel Xeon), summing to 3.0 min.", "r²SCAN relaxation in a fixed cell, 5 runs (24 atoms, cell with vacuum): from 19 s (36 k-points, 4 steps) to 59 s (36 k-points, 6 steps) on 16 vCPUs (AMD EPYC), summing to 3.6 min.", "r²SCAN single point, 5 runs (24 atoms, cell with vacuum): from 15 s to 40 s (both of those: 64 k-points) on 16 vCPUs (AMD EPYC), summing to 2.7 min.", "r²SCAN single point, 3 runs (8 atoms): from 18 s (832 k-points) to 65 s (1,088 k-points) on 4 vCPUs (AMD EPYC), summing to 2.4 min.", "Together these used 2.7 vCPU-hours.", "These runs were for 5 cuts of its faces together."]}}